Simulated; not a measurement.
{"formula": "FeZn8", "space_group": "Immm", "property": "relaxed structure and formation energy", "method": {"name": "r²SCAN", "program": "dft", "known_error": "On magnetic metals in our tests, it missed measured formation enthalpies by 0.08 eV per atom and volumes by 2% on average. Its competing phases and elements may have used any of our builds. Put on one zero, their energies agreed within 0.13 meV per atom in nine of ten, but about one magnetic run in fifty ended in another state."}, "notes": ["A learned potential took the relaxation's first steps, and DFT finished it. No distortion of lower symmetry was looked for, except any that an order of spins or orbitals brings, so the crystal may be unstable against one.", "The hull is built from a list of measured and predicted phases of these elements, in the same method. Most of those were relaxed by a learned potential and then loosely by DFT, which in a few left the potential's cell as it was.", "In our tests the cohesive energies of 22 transition metals missed by 0.4 eV per atom on average, and a compound carries its elements' errors in proportion.", "The states at the Fermi level are averaged over about 0.1 eV.", "A label such as Zn1 counts that element's sites, in the structure's order.", "The formation energy is relative to ferromagnetic bcc Fe and hcp Zn.", "Our list of phases has no other structure of this formula, so none was compared.", "r²SCAN puts the magnetic metals Cr, Fe and Co too low in energy beside many of their compounds, so one that has been made can seem unstable, most of all where that element is among its competing phases. In our tests, the formation energies of CoSb, Co₂P, Zr₂Co, HfCo₂, FeGe, FeSi and Cr₃Si lay about 0.1 to 0.2 eV per atom above measured ones, but those of Pt's alloys with Cr or Fe (CrPt₃, FePt, FePt₃ and Fe₃Pt) lay about as far below.", "r²SCAN can give a metal moments that are too large, or that the real one lacks, and can choose the wrong order."], "caution": "Some of these results are doubtful; see the notes after them.", "values": {"formation_energy_eV_per_atom": 0.022, "energy_above_hull_meV_per_atom": 35, "cohesive_energy_eV_per_atom": 1.8, "band_gap_eV": 0.0, "states_at_fermi_level_per_eV_per_atom": 0.31, "unenhanced_sommerfeld_coefficient_mJ_per_K2_per_mol_of_atoms": 0.72, "density_g_per_cm3": 7.71, "volume_Å3_per_atom": 13.86, "magnetic_order": "ferromagnetic", "kind_of_order_is_decided_in_this_method": false, "net_moment_μB_per_formula_unit": 2.47, "dimensions_of_bonding": 3, "is_polar": false, "nearest_neighbours_Å": {"Fe–Zn": 2.59, "Zn–Zn": 2.61}, "neighbours": {"Fe": "10 Zn (2 at 2.59 and 8 at 2.68 Å) and 2 Fe at 2.64 Å [cuboctahedron]", "Zn1": "1 Fe at 2.59 Å and 10 Zn (2 at 2.64, 4 at 2.66 and 4 at 2.71 Å)", "Zn2": "11 Zn at 2.61 to 2.71 Å", "Zn3": "9 Zn (3 at 2.64, 2 at 2.66 and 4 at 2.69 Å) and 2 Fe at 2.68 Å"}, "lowest_mixture_of_other_formulas": [{"formula": "FeZn13", "space_group": "C2/m", "share_of_atoms": 0.832, "formation_energy_eV_per_atom": -0.009, "structure_is_from": "the Materials Project"}, {"formula": "Fe4Zn9", "space_group": "I-43m", "share_of_atoms": 0.168, "formation_energy_eV_per_atom": -0.031, "structure_is_from": "the Materials Project"}], "energy_above_that_mixture_meV_per_atom": 35}, "structure": {"cell": {"a": 2.636, "b": 9.138, "c": 10.357}, "sites": [["Fe", "2a", 0, 0, 0], ["Zn", "4g", 0, 0.2839, 0], ["Zn", "4i", 0, 0, 0.3739], ["Zn", "8l", 0, 0.3557, 0.3139]], "relaxed_in": "r²SCAN", "before_relaxation": {"source": "a calculated one from the Alexandria database", "space_group": "I4/mmm", "cell": {"a": 9.948, "c": 2.666}, "sites": [["Fe", "2a", 0, 0, 0], ["Zn", "8h", 0.3388, 0.3388, 0], ["Zn", "8i", 0.3328, 0, 0]]}}, "notes_on_the_results": {"notes": ["The crystal's relaxation began in space group I4/mmm with 9 atoms in the primitive cell, and didn't keep that symmetry.", "The magnetic order is undecided, since an order that lay near or below parallel spins in rougher runs has no final run on this structure."]}, "run_times": {"relaxation_and_ground_state": ["The learned potential PET-OMat, first guess at the structure, which DFT may not use (9 atoms): 6 s on 4 vCPUs (AMD EPYC).", "r²SCAN single point, 6 runs: from 8 s (9 atoms, 81 k-points, spin-polarised) to 37 s (9 atoms, 768 k-points, spin-polarised) on 4 vCPUs (Intel Xeon), summing to 1.8 min.", "r²SCAN single point, 10 runs (spin-polarised): from 8 s (18 atoms, 160 k-points, light settings) to 76 s (18 atoms, 405 k-points) on 16 vCPUs, summing to 4.6 min.", "r²SCAN relaxation, 8 runs (spin-polarised): from 10 s (9 atoms, 375 k-points, 5 steps) to 2.1 min (18 atoms, 405 k-points, 6 steps) on 16 vCPUs, summing to 5.0 min.", "r²SCAN single point with band energies (9 atoms, 720 k-points, bands at 532 k-points, spin-polarised): 32 s on 16 vCPUs (Intel Xeon).", "Together these used 2.8 vCPU-hours."]}}